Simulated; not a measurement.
{"formula": "C16H14N2O3S2", "space_group": "P-1", "property": "electric field gradients and quadrupole couplings", "method": {"name": "r²SCAN+rVV10", "program": "dft", "known_error": "In our tests on 74 crystals, 83 quadrupole couplings of various elements lay typically 10% from the measured ones, and within 25% four times in five, though small ones can be far off."}, "notes": ["The gradients are for atoms at rest. Vzz is the tensor's principal value of largest size. A coupling is the size of eQVzz/h, for the isotope's tabulated quadrupole moment Q (Stone, IAEA, INDC(NDS)-0833, 2021). A site's number counts its element's sites in the structure's order.", "Our tests had no ²H, and no ¹⁴N in a molecule. Where water or a CH₃, NH₃ or NH₄ group turns, a measured coupling is an average, and can be far smaller.", "The remaining notes are on the crystal's structure and ground state.", "In a crystal of molecules, the gap in r²SCAN+rVV10 was typically 35 to 45% narrower than by G₀W₀ in our tests."], "caution": "Some of these results are doubtful; see the notes after them.", "values": {"sites": {"C1": {"Vzz_1e21_V_per_m2": 2.69, "asymmetry": 0.11}, "C2": {"Vzz_1e21_V_per_m2": 0.78, "asymmetry": 0.04}, "C3": {"Vzz_1e21_V_per_m2": 2.86, "asymmetry": 0.05}, "C4": {"Vzz_1e21_V_per_m2": 1.73, "asymmetry": 0.69}, "C5": {"Vzz_1e21_V_per_m2": 2.51, "asymmetry": 0.33}, "C6": {"Vzz_1e21_V_per_m2": 2.74, "asymmetry": 0.82}, "C7": {"Vzz_1e21_V_per_m2": 3.73, "asymmetry": 0.16}, "C8": {"Vzz_1e21_V_per_m2": 3.11, "asymmetry": 0.25}, "C9": {"Vzz_1e21_V_per_m2": 3.64, "asymmetry": 0.07}, "C10": {"Vzz_1e21_V_per_m2": 1.72, "asymmetry": 0.6}, "C11": {"Vzz_1e21_V_per_m2": -3.59, "asymmetry": 0.03}, "C12": {"Vzz_1e21_V_per_m2": 2.97, "asymmetry": 0.1}, "C13": {"Vzz_1e21_V_per_m2": 2.97, "asymmetry": 0.29}, "C14": {"Vzz_1e21_V_per_m2": 3.35, "asymmetry": 0.27}, "C15": {"Vzz_1e21_V_per_m2": 2.71, "asymmetry": 0.07}, "C16": {"Vzz_1e21_V_per_m2": -2.19, "asymmetry": 0.66}, "H1": {"Vzz_1e21_V_per_m2": 2.84, "asymmetry": 0.05, "isotope": "2H", "quadrupole_coupling_size_MHz": 0.196, "highest_NQR_line_MHz": 0.15}, "H2": {"Vzz_1e21_V_per_m2": 2.86, "asymmetry": 0.07, "isotope": "2H", "quadrupole_coupling_size_MHz": 0.198, "highest_NQR_line_MHz": 0.152}, "H3": {"Vzz_1e21_V_per_m2": 2.82, "asymmetry": 0.04, "isotope": "2H", "quadrupole_coupling_size_MHz": 0.195, "highest_NQR_line_MHz": 0.149}, "H4": {"Vzz_1e21_V_per_m2": 2.8, "asymmetry": 0.03, "isotope": "2H", "quadrupole_coupling_size_MHz": 0.194, "highest_NQR_line_MHz": 0.147}, "H5": {"Vzz_1e21_V_per_m2": 2.82, "asymmetry": 0.04, "isotope": "2H", "quadrupole_coupling_size_MHz": 0.195, "highest_NQR_line_MHz": 0.148}, "H6": {"Vzz_1e21_V_per_m2": 2.95, "asymmetry": 0.06, "isotope": "2H", "quadrupole_coupling_size_MHz": 0.204, "highest_NQR_line_MHz": 0.156}, "H7": {"Vzz_1e21_V_per_m2": 2.78, "asymmetry": 0.03, "isotope": "2H", "quadrupole_coupling_size_MHz": 0.192, "highest_NQR_line_MHz": 0.146}, "H8": {"Vzz_1e21_V_per_m2": 2.77, "asymmetry": 0.03, "isotope": "2H", "quadrupole_coupling_size_MHz": 0.191, "highest_NQR_line_MHz": 0.145}, "H9": {"Vzz_1e21_V_per_m2": 2.87, "asymmetry": 0.04, "isotope": "2H", "quadrupole_coupling_size_MHz": 0.198, "highest_NQR_line_MHz": 0.151}, "H10": {"Vzz_1e21_V_per_m2": 2.87, "asymmetry": 0.05, "isotope": "2H", "quadrupole_coupling_size_MHz": 0.198, "highest_NQR_line_MHz": 0.151}, "H11": {"Vzz_1e21_V_per_m2": 2.92, "asymmetry": 0.06, "isotope": "2H", "quadrupole_coupling_size_MHz": 0.202, "highest_NQR_line_MHz": 0.155}, "H12": {"Vzz_1e21_V_per_m2": 2.83, "asymmetry": 0.06, "isotope": "2H", "quadrupole_coupling_size_MHz": 0.195, "highest_NQR_line_MHz": 0.15}, "H13": {"Vzz_1e21_V_per_m2": 2.92, "asymmetry": 0.07, "isotope": "2H", "quadrupole_coupling_size_MHz": 0.202, "highest_NQR_line_MHz": 0.155}, "H14": {"Vzz_1e21_V_per_m2": 2.89, "asymmetry": 0.08, "isotope": "2H", "quadrupole_coupling_size_MHz": 0.2, "highest_NQR_line_MHz": 0.154}, "O1": {"Vzz_1e21_V_per_m2": 11.3, "asymmetry": 0.13, "isotope": "17O", "quadrupole_coupling_size_MHz": 7.01, "highest_NQR_line_MHz": 2.09}, "O2": {"Vzz_1e21_V_per_m2": 16.2, "asymmetry": 0.46, "isotope": "17O", "quadrupole_coupling_size_MHz": 10.0, "highest_NQR_line_MHz": 2.9}, "O3": {"Vzz_1e21_V_per_m2": 11.5, "asymmetry": 0.17, "isotope": "17O", "quadrupole_coupling_size_MHz": 7.11, "highest_NQR_line_MHz": 2.12}, "N1": {"Vzz_1e21_V_per_m2": -8.22, "asymmetry": 0.14, "Vzz_axis": "at 55° to its shortest bond (to C)", "isotope": "14N", "quadrupole_coupling_size_MHz": 4.06, "highest_NQR_line_MHz": 3.19}, "N2": {"Vzz_1e21_V_per_m2": -8.38, "asymmetry": 0.14, "Vzz_axis": "at 55° to its shortest bond (to C)", "isotope": "14N", "quadrupole_coupling_size_MHz": 4.14, "highest_NQR_line_MHz": 3.25}, "S1": {"Vzz_1e21_V_per_m2": -21.1, "asymmetry": 0.88, "isotope": "33S", "quadrupole_coupling_size_MHz": 35.4, "highest_NQR_line_MHz": 19.9}, "S2": {"Vzz_1e21_V_per_m2": 9.83, "asymmetry": 0.09, "isotope": "33S", "quadrupole_coupling_size_MHz": 16.5, "highest_NQR_line_MHz": 8.26}}}, "structure": {"cell": {"a": 7.033, "b": 7.729, "c": 13.938, "alpha": 83.02, "beta": 88.18, "gamma": 82.29}, "sites": [["C", "2i", 0.0223, 0.0304, 0.3584], ["C", "2i", 0.1504, 0.1423, 0.9652], ["C", "2i", 0.1634, 0.4583, 0.8995], ["C", "2i", 0.1672, 0.6829, 0.3529], ["C", "2i", 0.2246, 0.5119, 0.6015], ["C", "2i", 0.2301, 0.5279, 0.4998], ["C", "2i", 0.2593, 0.2915, 0.9303], ["C", "2i", 0.2636, 0.5955, 0.8633], ["C", "2i", 0.305, 0.3591, 0.6546], ["C", "2i", 0.3205, 0.3822, 0.455], ["C", "2i", 0.3195, 0.4071, 0.3528], ["C", "2i", 0.3962, 0.2165, 0.6093], ["C", "2i", 0.4046, 0.2288, 0.5101], ["C", "2i", 0.4373, 0.5995, 0.1096], ["C", "2i", 0.4599, 0.2656, 0.9263], ["C", "2i", 0.4633, 0.5644, 0.8581], ["H", "2i", -0.0036, 0.1852, 0.9672], ["H", "2i", 0.0083, 0.4819, 0.9025], ["H", "2i", -0.0049, 0.8427, 0.686], ["H", "2i", 0.1117, -0.0065, 0.6041], ["H", "2i", 0.1346, 0.0268, 0.4109], ["H", "2i", 0.1566, 0.6223, 0.6365], ["H", "2i", 0.1939, 0.0845, 0.0379], ["H", "2i", 0.1783, 0.0395, 0.9173], ["H", "2i", 0.188, 0.7244, 0.8395], ["H", "2i", 0.2994, 0.3479, 0.7328], ["H", "2i", 0.2825, 0.6202, 0.1145], ["H", "2i", 0.4606, 0.0994, 0.6535], ["H", "2i", 0.4783, 0.1241, 0.4726], ["H", "2i", 0.4638, 0.863, 0.0498], ["O", "2i", 0.2157, 0.2937, 0.1615], ["O", "2i", 0.4121, 0.2698, 0.3086], ["O", "2i", 0.4732, 0.9006, 0.8176], ["N", "2i", 0.1544, 0.6804, 0.4469], ["N", "2i", 0.2424, 0.549, 0.3019], ["S", "2i", 0.0923, 0.8727, 0.2751], ["S", "2i", 0.4116, 0.2641, 0.1906]], "relaxed_in": "r²SCAN+rVV10", "starting_structure": "a measured one from the Crystallography Open Database"}, "ground_state": {"method": "r²SCAN+rVV10", "program": "dft", "energy_above_hull_meV_per_atom": 232, "magnetic_order": "none"}, "notes_on_the_results": {"notes": ["By Löwdin's projections, N1's p orbital along the axis of Vzz holds 1.60 electrons, and the two across it 1.17 each on average; N2's p orbital along the axis of Vzz holds 1.60 electrons, and the two across it 1.18 each on average. These counts move charge from anions to cations, so they compare only between sites with like neighbours, and to about 0.03 electron. In our tests such counts followed large changes of a gradient, but not always those of about 10%.", "Where the asymmetry is near 1, Vzz's sign and axis say little."]}, "run_times": {"this_property": ["r²SCAN+rVV10 single point with electric field gradients (74 atoms, 60 k-points): 45 s on 16 vCPUs (Intel Xeon).", "r²SCAN+rVV10 single point (74 atoms, 60 k-points): 55 s on 16 vCPUs (Intel Xeon).", "Together these used 27 vCPU-minutes."]}}